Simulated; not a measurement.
{"material": "amorphous SiO₂/largely crystalline HfO₂ with an oxide layer of 50% Tb and 50% Zr", "family": "dipole layers between amorphous silica and largely crystalline hafnia", "design": {"dopant": "Zr", "codopant": "Tb", "share": 50}, "added_cations_1e14_per_cm2": {"Tb": 3.63, "Zr": 3.63}, "method": "Learned potentials made this structure. NEP89 quenched the two films, and PET-MAD relaxed them, and then, with every mass set to 25 u, melted the middle of the stack at 5000 K, held it at 3200 K for 4.5 ps, cooled it to 1400 K in 9 ps and then to 100 K, and relaxed it. r²SCAN in our DFT code at 500 eV (PAW, Γ point, dipole correction) then relaxed it for up to 12 steps, towards 0.12 eV/Å. Atoms tagged 0 stayed where the potentials put them, and those tagged 2 moved as one body. The undoped stacks' and crystalline oxides' values were calculated beforehand in our DFT code, with the same PAW files. A threshold shift is the vacuum step of a blank, which is the same stack with a layer of HfO₂, less this stack's. The learned potential is poor for open 4f shells, so it melted Y in place of Tb, and only the DFT relaxation tells the two apart. There Tb is trivalent, with its 4f electrons held in the core, so their levels are left out of the gap.", "check_against_measurements": "This method missed its check: for six elements, differences between mean shifts were 0.32 V off, where 0.25 was allowed and predicting no change gives 0.44. That supports a large change's direction, and not its size. The other quantities are unchecked. No measured shift was compared for Tb. No measured shift was compared for Zr.", "limits": "There is no silicon channel, gate metal or fixed charge, and the layer was put at the interface by hand. The potentials have no explicit long-range electrostatics. PET-MAD's energies favour large dipoles more than r²SCAN's do, so it probably exaggerates differences between layers. The slab's free faces can set its gap. The melt's height is fixed by an assumed volume for each oxide, which the added thickness mostly repeats.", "note": "This is one small glass. Its step scatters from glass to glass by 0.6 to 1.2 V, depending on the layer, so only the mean of many is a prediction. A state's shares are as our DFT code divides it among the atoms, and another division would give other shares.", "caution": "Some of these results are doubtful; see the notes after them.", "zero_of_the_shifts": "The blank only adds HfO₂ to HfO₂, which should shift nothing, yet its vacuum step lies 0.26 ± 0.05 V from that of the stack with no layer, for an unknown cause. So the zero of these shifts is unsure by about that much, and those from the blank were mostly more negative than the measured ones.", "threshold_shift_of_all_cells_V": {"mean": -0.348, "standard_error": 0.06, "cells": 125, "mean_from_the_stack_with_no_layer": -0.085}, "r2SCAN": {"vacuum_step_hafnia_less_silica_eV": -1.103, "slab_gap_eV": 4.256, "highest_filled_state_shares": {"O": 0.95, "Si": 0.0, "Hf": 0.04, "Zr": 0.0, "Tb": 0.01}, "lowest_empty_state_shares": {"O": 0.39, "Si": 0.0, "Hf": 0.6, "Zr": 0.01, "Tb": 0.0}, "threshold_shift_V": -0.522, "largest_force_left_eV_per_angstrom": 0.333, "dopants": {"Tb": {"effective_coordination_number": 5.51, "oxygen_bond_angstrom": 2.289, "share_of_its_oxygens_on_Si": 0.47, "share_of_its_oxygens_on_Hf": 0.47}, "Zr": {"effective_coordination_number": 4.86, "oxygen_bond_angstrom": 2.05, "share_of_its_oxygens_on_Si": 0.29, "share_of_its_oxygens_on_Hf": 0.53}}, "Si_O_Si_bridges": 41, "oxygens_on_one_Si": 13, "O_O_bonds": 0}, "structure_from_the_learned_potentials": {"cell_angstrom": [10.5, 10.5, 29.0], "elements": "O Si O O O O O O O O O O O Si Si Si O O Si Si O O O O Si Si O Si Si O Si O Si O O O O Si O Si Si O O O Si O O O O O Si O O O O O O O Si O Si O Si O O Si Si Si Si O O O O Hf O O O Hf O O O Hf O O Hf O O Hf Hf O O Hf O O O O Hf O O O O Hf Hf O Hf O Hf Hf O Hf O O O Hf O O Hf O O Hf O O O Hf Hf O Hf O O O O Hf Hf O O Hf O O O O O Hf O O Zr O O O O O O Tb Tb Zr Tb O O O O O O Zr Tb O Zr O", "tags": "1001100011101111001100100000111001101100011111010110100111100001110011001211212221112211222111111221212222212112122211212211211122122112211122211111111111111111111111", "positions_angstrom": [[5.563, 9.604, 12.981], [8.002, 7.991, 5.962], [7.133, 3.147, 7.333], [7.874, 6.566, 9.353], [0.945, 6.04, 10.179], [8.863, 3.274, 5.426], [6.727, 7.056, 5.576], [1.797, 2.548, 8.412], [10.263, 5.555, 14.283], [7.201, 4.516, 16.134], [3.412, 5.971, 10.991], [3.029, 1.208, 6.498], [0.749, 8.576, 11.624], [4.443, 10.264, 12.069], [10.32, 5.123, 10.881], [2.422, 6.834, 16.421], [7.755, 9.486, 5.301], [6.931, 1.698, 5.077], [4.792, 5.434, 11.676], [1.504, 9.997, 11.894], [6.109, 5.636, 7.709], [7.339, 0.576, 7.437], [9.373, 4.302, 9.818], [2.779, 5.827, 8.314], [5.842, 5.8, 6.122], [6.678, 1.872, 8.204], [9.803, 2.257, 7.881], [6.895, 0.259, 5.878], [4.23, 8.774, 9.338], [8.038, 4.496, 13.232], [8.948, 5.805, 13.407], [10.271, 7.116, 8.094], [10.006, 3.238, 6.563], [1.768, 0.376, 10.533], [2.521, 2.507, 13.547], [5.298, 10.439, 5.88], [5.361, 6.3, 12.923], [3.451, 2.669, 12.252], [10.113, 4.796, 7.009], [2.876, 5.554, 6.714], [8.895, 7.682, 8.752], [7.674, 2.137, 9.522], [4.426, 1.369, 12.072], [4.608, 9.732, 10.566], [9.659, 8.242, 11.609], [2.541, 2.813, 10.874], [8.03, 8.326, 7.547], [5.838, 5.347, 10.409], [1.516, 6.285, 6.129], [2.761, 8.419, 16.067], [1.529, 1.938, 9.964], [4.183, 9.732, 8.046], [0.291, 4.204, 12.043], [0.881, 2.665, 5.914], [4.234, 6.1, 5.991], [9.209, 8.564, 10.079], [3.328, 6.705, 17.794], [2.789, 8.05, 9.59], [2.471, 6.456, 9.777], [3.01, 3.944, 6.521], [10.464, 6.344, 6.67], [6.355, 4.455, 5.306], [4.367, 0.51, 7.084], [9.439, 6.485, 11.832], [10.419, 2.016, 10.269], [6.286, 6.296, 9.174], [2.219, 2.569, 6.832], [7.271, 3.165, 5.721], [9.241, 2.704, 9.379], [5.398, 7.659, 9.198], [9.401, 7.14, 5.664], [5.075, 1.674, 7.986], [8.926, 4.788, 18.374], [9.208, 10.102, 23.496], [5.728, 7.437, 18.342], [0.901, 5.03, 19.65], [5.708, 8.639, 22.102], [9.46, 6.076, 19.774], [2.208, 0.862, 21.916], [2.209, 3.387, 22.104], [7.458, 0.896, 23.871], [7.443, 8.554, 18.652], [9.285, 2.144, 18.493], [7.231, 10.025, 20.006], [7.457, 7.52, 22.392], [3.956, 6.146, 23.863], [4.078, 10.174, 19.218], [2.293, 3.529, 19.7], [2.208, 10.104, 23.497], [3.959, 8.954, 23.923], [9.206, 0.856, 21.912], [5.6, 0.972, 19.74], [7.392, 2.09, 20.229], [7.545, 10.022, 15.044], [7.867, 1.922, 16.362], [7.536, 7.069, 20.213], [7.545, 3.294, 18.009], [3.958, 0.896, 23.867], [2.208, 8.637, 22.105], [2.96, 9.765, 12.655], [5.709, 6.113, 21.91], [4.22, 8.83, 17.632], [3.958, 2.271, 22.396], [9.208, 3.382, 22.107], [5.708, 4.855, 23.492], [7.455, 3.706, 23.922], [3.956, 7.522, 22.394], [6.105, 0.77, 16.221], [7.457, 8.954, 23.919], [2.272, 6.707, 19.648], [3.852, 2.09, 20.256], [0.459, 3.703, 23.922], [6.286, 4.474, 18.995], [5.709, 10.105, 23.496], [9.21, 8.633, 22.104], [0.455, 6.144, 23.872], [9.008, 0.641, 19.782], [3.98, 7.482, 20.366], [9.211, 6.106, 21.911], [2.022, 0.184, 19.747], [2.202, 6.11, 21.913], [3.958, 3.705, 23.922], [0.407, 7.39, 20.285], [0.25, 8.954, 17.767], [0.457, 7.517, 22.397], [0.897, 2.04, 20.188], [5.46, 6.017, 19.778], [0.861, 6.847, 16.937], [0.458, 8.953, 23.923], [7.457, 6.147, 23.863], [5.888, 1.876, 17.968], [2.208, 4.854, 23.495], [7.457, 2.269, 22.397], [4.168, 0.031, 16.224], [3.636, 5.022, 19.835], [0.458, 2.268, 22.396], [5.708, 3.388, 22.101], [3.037, 5.804, 15.362], [5.628, 7.701, 15.438], [0.189, 9.978, 19.963], [5.71, 0.862, 21.915], [9.208, 4.854, 23.496], [0.456, 0.894, 23.867], [9.158, 7.414, 18.129], [0.405, 2.27, 17.256], [5.847, 2.152, 14.713], [2.116, 8.692, 18.773], [0.091, 9.384, 15.777], [4.45, 3.968, 12.317], [6.165, 9.691, 17.552], [8.956, 9.923, 18.086], [2.252, 10.413, 15.138], [9.416, 5.756, 16.375], [9.541, 0.047, 14.421], [5.162, 5.686, 15.02], [2.088, 3.117, 17.821], [8.857, 8.994, 12.792], [0.682, 0.124, 13.142], [10.144, 3.725, 16.076], [8.096, 6.871, 14.295], [1.337, 0.382, 17.784], [6.77, 8.454, 14.054], [0.485, 3.29, 13.988], [0.616, 1.39, 15.416], [7.579, 3.035, 14.675], [9.077, 1.902, 13.817]]}, "structure_after_r2SCAN": {"cell_angstrom": [10.5, 10.5, 29.0], "elements": "O Si O O O O O O O O O O O Si Si Si O O Si Si O O O O Si Si O Si Si O Si O Si O O O O Si O Si Si O O O Si O O O O O Si O O O O O O O Si O Si O Si O O Si Si Si Si O O O O Hf O O O Hf O O O Hf O O Hf O O Hf Hf O O Hf O O O O Hf O O O O Hf Hf O Hf O Hf Hf O Hf O O O Hf O O Hf O O Hf O O O Hf Hf O Hf O O O O Hf Hf O O Hf O O O O O Hf O O Zr O O O O O O Tb Tb Zr Tb O O O O O O Zr Tb O Zr O", "tags": "1001100011101111001100100000111001101100011111010110100111100001110011001211212221112211222111111221212222212112122211212211211122122112211122211111111111111111111111", "positions_angstrom": [[5.579, 9.738, 12.941], [8.002, 7.991, 5.962], [7.133, 3.147, 7.333], [7.871, 6.586, 9.379], [0.94, 6.158, 10.094], [8.863, 3.274, 5.426], [6.727, 7.056, 5.576], [1.797, 2.548, 8.412], [9.807, 5.042, 13.91], [7.443, 4.46, 15.714], [3.399, 5.987, 10.976], [3.029, 1.208, 6.498], [0.796, 8.549, 11.597], [4.506, 10.322, 11.932], [10.399, 5.14, 10.767], [2.643, 6.853, 15.808], [7.755, 9.486, 5.301], [6.931, 1.698, 5.077], [4.795, 5.463, 11.636], [1.518, 10.015, 11.725], [6.109, 5.636, 7.709], [7.339, 0.576, 7.437], [9.399, 4.3, 9.769], [2.779, 5.827, 8.314], [5.842, 5.8, 6.122], [6.678, 1.872, 8.204], [9.803, 2.257, 7.881], [6.895, 0.259, 5.878], [4.267, 8.756, 9.302], [7.584, 4.535, 12.656], [8.614, 5.68, 13.052], [10.271, 7.116, 8.094], [10.006, 3.238, 6.563], [1.779, 0.31, 10.316], [2.74, 2.264, 13.495], [5.298, 10.439, 5.88], [5.413, 6.413, 12.792], [3.579, 2.627, 12.17], [10.113, 4.796, 7.009], [2.876, 5.554, 6.714], [8.895, 7.682, 8.752], [7.678, 2.133, 9.519], [4.601, 1.415, 11.804], [4.758, 9.681, 10.501], [9.708, 8.216, 11.531], [2.572, 2.723, 10.866], [8.03, 8.326, 7.547], [5.803, 5.316, 10.35], [1.516, 6.285, 6.129], [2.943, 8.447, 15.545], [1.534, 1.913, 9.928], [4.183, 9.732, 8.046], [0.556, 4.219, 11.815], [0.881, 2.665, 5.914], [4.234, 6.1, 5.991], [9.256, 8.608, 10.023], [3.687, 6.621, 17.097], [2.815, 8.08, 9.574], [2.487, 6.492, 9.758], [3.01, 3.944, 6.521], [10.464, 6.344, 6.67], [6.355, 4.455, 5.306], [4.367, 0.51, 7.084], [9.44, 6.454, 11.69], [10.426, 1.993, 10.263], [6.293, 6.284, 9.162], [2.219, 2.569, 6.832], [7.271, 3.165, 5.721], [9.248, 2.692, 9.379], [5.405, 7.635, 9.133], [9.401, 7.14, 5.664], [5.075, 1.674, 7.986], [9.254, 4.608, 17.961], [9.607, 9.988, 22.941], [6.135, 7.341, 17.781], [1.329, 4.894, 19.021], [6.107, 8.525, 21.548], [9.877, 5.946, 19.269], [2.607, 0.748, 21.361], [2.608, 3.273, 21.549], [7.858, 0.782, 23.317], [7.801, 8.465, 18.183], [9.633, 2.002, 17.974], [7.682, 9.863, 19.612], [7.856, 7.406, 21.837], [4.355, 6.032, 23.308], [4.361, 10.029, 18.813], [2.836, 3.419, 19.185], [2.607, 9.99, 22.942], [4.358, 8.84, 23.368], [9.605, 0.742, 21.358], [5.981, 0.702, 19.173], [7.759, 1.963, 19.64], [7.679, 9.982, 14.825], [8.102, 1.893, 15.877], [7.912, 6.975, 19.697], [7.841, 3.101, 17.639], [4.357, 0.782, 23.312], [2.607, 8.523, 21.55], [2.998, 9.86, 12.471], [6.108, 5.999, 21.356], [4.522, 8.737, 17.085], [4.357, 2.157, 21.842], [9.607, 3.268, 21.552], [6.107, 4.741, 22.938], [7.854, 3.592, 23.367], [4.356, 7.408, 21.839], [6.282, 0.777, 15.83], [7.856, 8.84, 23.364], [2.672, 6.591, 19.05], [4.282, 1.985, 19.752], [0.858, 3.589, 23.367], [6.665, 4.406, 18.527], [6.108, 9.991, 22.941], [9.609, 8.519, 21.549], [0.854, 6.03, 23.317], [9.4, 0.496, 19.253], [4.357, 7.387, 19.795], [9.61, 5.992, 21.356], [2.397, 0.082, 19.196], [2.601, 5.996, 21.358], [4.358, 3.591, 23.367], [0.826, 7.25, 19.746], [0.592, 8.854, 17.236], [0.856, 7.403, 21.842], [1.298, 1.951, 19.559], [5.89, 5.97, 19.255], [1.119, 6.84, 16.399], [0.858, 8.839, 23.369], [7.856, 6.033, 23.309], [6.11, 1.878, 17.537], [2.607, 4.74, 22.94], [7.856, 2.155, 21.843], [4.413, -0.026, 15.882], [4.067, 4.973, 19.209], [0.857, 2.154, 21.841], [6.107, 3.274, 21.547], [3.17, 5.825, 14.713], [5.69, 7.879, 15.264], [0.568, 9.831, 19.386], [6.11, 0.748, 21.36], [9.607, 4.74, 22.941], [0.855, 0.78, 23.313], [9.506, 7.299, 17.676], [0.861, 2.321, 16.99], [5.935, 2.109, 14.358], [2.488, 8.56, 18.202], [0.304, 9.356, 15.302], [4.455, 4.0, 12.284], [6.428, 9.806, 17.376], [9.27, 9.811, 17.56], [2.414, 10.552, 14.852], [9.666, 5.618, 16.026], [9.616, 0.179, 14.269], [5.352, 5.768, 14.92], [2.753, 2.86, 17.367], [8.856, 8.965, 12.665], [0.676, 0.283, 12.856], [11.013, 3.918, 15.871], [7.97, 6.797, 14.023], [1.722, 0.282, 17.222], [6.849, 8.498, 13.782], [0.662, 3.19, 13.726], [0.595, 1.406, 15.186], [7.606, 3.069, 14.184], [9.175, 2.024, 13.438]]}, "notes_on_the_results": {"known_limit": "Where our DFT code holds a lanthanide's 4f shell in the core, it uses pslibrary's PAW files with an added f projector. That projector was set by agreement with VASP, so a repeat in VASP isn't wholly independent. "}, "run_times": ["melt and quench of 2 cells with the learned potential PET-MAD, 64 runs (166 atoms): 2,493 to 5,575 s each on 4 vCPUs (AMD EPYC, Intel Xeon).", "r²SCAN relaxation in our DFT code, 127 runs (166 atoms): 112 to 939 s each on 16 vCPUs (AMD EPYC, Intel Xeon).", "HSE06 single point in our DFT code, 4 runs (166 atoms): 434 to 899 s each on 16 vCPUs (AMD EPYC, Intel Xeon)."]}